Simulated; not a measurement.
{"formula": "Cs3Sn2I2Br5", "space_group": "I4/mmm", "property": "electric field gradients and quadrupole couplings", "method": {"name": "r²SCAN+rVV10", "program": "dft", "known_error": "In our tests on 74 crystals, 83 quadrupole couplings of various elements lay typically 10% from the measured ones, and within 25% four times in five, though small ones can be far off."}, "notes": ["The gradients are for atoms at rest. Vzz is the tensor's principal value of largest size. A coupling is the size of eQVzz/h, for the isotope's tabulated quadrupole moment Q (Stone, IAEA, INDC(NDS)-0833, 2021). A site's number counts its element's sites in the structure's order.", "Spin–orbit coupling is left out, which can move the gradients at and beside Sn and I. In our tests it moved some heavy elements' by next to nothing, and Bi's in Bi₂Se₃ by over half.", "The remaining notes are on the crystal's structure and ground state.", "With spin–orbit coupling a gap in r²SCAN+rVV10 is usually too narrow, so it needn't be nearer the real one than the gap without."], "caution": "The crystal's structure or ground state is in some doubt; see the notes after the results.", "structure": {"cell": {"a": 5.773, "c": 30.253}, "sites": [["Cs", "2a", 0, 0, 0], ["Cs", "4e", 0, 0, 0.1744], ["Sn", "4e", 0, 0, 0.4033], ["I", "4e", 0, 0, 0.3002], ["Br", "2b", 0, 0, 0.5], ["Br", "8g", 0, 0.5, 0.0918]], "relaxed_in": "r²SCAN+rVV10", "starting_structure": "a calculated one from the Alexandria database"}, "values": {"sites": {"Cs1": {"Vzz_1e21_V_per_m2": 0.96, "asymmetry": 0.0, "isotope": "133Cs", "quadrupole_coupling_size_MHz": 0.08, "highest_NQR_line_MHz": 0.017}, "Cs2": {"Vzz_1e21_V_per_m2": -1.12, "asymmetry": 0.0, "isotope": "133Cs", "quadrupole_coupling_size_MHz": 0.093, "highest_NQR_line_MHz": 0.02}, "Sn": {"Vzz_1e21_V_per_m2": -1.87, "asymmetry": 0.0}, "I": {"Vzz_1e21_V_per_m2": 19.3, "asymmetry": 0.0, "isotope": "127I", "quadrupole_coupling_size_MHz": 321, "highest_NQR_line_MHz": 96.3}, "Br1": {"Vzz_1e21_V_per_m2": 22.2, "asymmetry": 0.0, "Vzz_axis": "along c (towards a neighbouring Sn)", "isotope": "79Br", "quadrupole_coupling_size_MHz": 165, "highest_NQR_line_MHz": 82.7}, "Br2": {"Vzz_1e21_V_per_m2": 22.5, "asymmetry": 0.1, "Vzz_axis": "at right angles to c (towards a neighbouring Sn)", "isotope": "79Br", "quadrupole_coupling_size_MHz": 168, "highest_NQR_line_MHz": 84.2}}}, "ground_state": {"method": "r²SCAN+rVV10", "program": "dft", "energy_above_hull_meV_per_atom": 0, "magnetic_order": "none"}, "notes_on_the_results": {"notes": ["By Löwdin's projections, Br1's p orbital along the axis of Vzz holds 1.64 electrons, and the two across it 1.89 each on average; Br2's p orbital along the axis of Vzz holds 1.63 electrons, and the two across it 1.87 each on average. These counts move charge from anions to cations, so they compare only between sites with like neighbours, and to about 0.03 electron. In our tests such counts followed large changes of a gradient, but not always those of about 10%.", "The remaining notes are on the crystal's structure and ground state.", "At its size, the gap in r²SCAN+rVV10 is typically 20 to 40% too narrow, by our tests, and can be under half the real one."]}, "run_times": {"this_property": ["r²SCAN+rVV10 single point with electric field gradients (12 atoms, 100 k-points): 32 s on 4 vCPUs (Intel Xeon).", "r²SCAN+rVV10 single point (12 atoms, 100 k-points): 44 s on 4 vCPUs (Intel Xeon).", "Together these used 5.1 vCPU-minutes."]}}